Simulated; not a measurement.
{"formula": "Sr5Se4S", "space_group": "I4/mmm", "property": "Seebeck coefficient against doping and temperature", "of": {"carriers": "electrons"}, "method": {"name": "Boltzmann equation at a constant relaxation time, on r²SCAN's bands with spin–orbit coupling and without rVV10", "program": "The DFT code and BoltzTraP2 26.3.1", "known_error": "In our only tests with gaps over 1 eV in r²SCAN, on three oxides and TiCoSb, whose gaps reach 2.2 eV, it fell short of all 14 measured coefficients, typically by a third. Our checks add no k-points between the lines that a note describes, so a value can occasionally be off by several times what they show, above all where many bands cross near an edge, as in a supercell."}, "notes": ["Each mass is that of one parabolic band with as many electrons and the same conductivity or Seebeck coefficient.", "The values without an axis are for grains of all orientations side by side.", "While one sign of carrier conducts, the coefficient depends on how the relaxation time changes with energy, and not on its length. The second set of values has scattering in proportion to the density of states, which in doped crystals missed measurements by more, nearly always falling short, and sometimes had the wrong sign.", "The highest power factor is sought among the dopings of 10¹⁷ to 10²¹ per cm³ that give the coefficient the carriers' own sign, and leave the Fermi level within 0.5 eV of the gap.", "Doping only moves the Fermi level in the static crystal's bands, which is crude at 10²¹ per cm³. Phonon drag and polarons are left out, and whether the crystal can be so doped or so heated isn't calculated.", "The remaining notes are on the crystal's structure and ground state.", "The gap in r²SCAN+rVV10 is typically 20 to 30% too narrow, by our tests."], "values": {"net_doping_per_cm3": [1e+18, 1e+19, 1e+20, 1e+21], "seebeck_coefficient_microvolt_per_K": {"300 K": [-491, -295, -120, -30], "600 K": [-580, -383, -194, -59], "900 K": [-634, -436, -243, -86]}, "seebeck_coefficient_with_scattering_by_density_of_states_microvolt_per_K": {"300 K": [-444, -251, -88, -17], "600 K": [-534, -337, -153, -36], "900 K": [-586, -388, -198, -54]}, "seebeck_coefficient_by_axis_microvolt_per_K": {"a": {"300 K": [-490, -295, -122, -30], "600 K": [-581, -384, -195, -59], "900 K": [-634, -436, -243, -86]}, "c": {"300 K": [-492, -296, -117, -32], "600 K": [-579, -381, -192, -59], "900 K": [-633, -435, -243, -84]}}, "conductivity_over_relaxation_time_1e18_per_ohm_m_s": {"300 K": [0.07, 0.7, 6.9, 62], "600 K": [0.068, 0.68, 6.7, 61], "900 K": [0.066, 0.66, 6.5, 60]}, "conductivity_over_relaxation_time_by_axis_1e18_per_ohm_m_s": {"a": {"300 K": [0.072, 0.71, 7.0, 63], "600 K": [0.069, 0.69, 6.8, 63], "900 K": [0.068, 0.67, 6.7, 62]}, "c": {"300 K": [0.067, 0.67, 6.6, 60], "600 K": [0.064, 0.64, 6.3, 59], "900 K": [0.062, 0.62, 6.1, 57]}}, "fermi_level_above_the_conduction_band_bottom_eV": {"300 K": [-0.08, -0.02, 0.07, 0.35], "600 K": [-0.22, -0.1, 0.04, 0.35], "900 K": [-0.38, -0.2, 0.0, 0.33]}, "conductivity_mass_in_electron_masses": {"300 K": [0.4, 0.4, 0.41, 0.45], "600 K": [0.42, 0.42, 0.42, 0.46], "900 K": [0.43, 0.43, 0.43, 0.47]}, "seebeck_mass_in_electron_masses": {"300 K": [0.98, 0.98, 0.97, 1.0], "600 K": [0.98, 0.98, 0.98, 1.0], "900 K": [0.99, 0.99, 0.99, 1.0]}, "highest_power_factor_over_relaxation_time_1e10_W_per_m_K2_s": {"300 K": 10, "600 K": 27, "900 K": 50}, "doping_at_that_power_factor_per_cm3": {"300 K": 8e+19, "600 K": 3e+20, "900 K": 4e+20}, "seebeck_coefficient_at_that_power_factor_microvolt_per_K": {"300 K": -138, "600 K": -130, "900 K": -135}, "gap_of_these_bands_eV": 2.52}, "structure": {"cell": {"a": 4.384, "c": 30.978}, "sites": [["Sr", "2a", 0, 0, 0], ["Sr", "4e", 0, 0, 0.1998], ["Sr", "4e", 0, 0, 0.4022], ["Se", "4e", 0, 0, 0.0992], ["Se", "4e", 0, 0, 0.3008], ["S", "2b", 0, 0, 0.5]], "relaxed_in": "r²SCAN+rVV10", "starting_structure": "a calculated one from the Alexandria database"}, "ground_state": {"method": "r²SCAN+rVV10", "program": "dft", "energy_above_hull_meV_per_atom": 7, "magnetic_order": "none"}, "notes_on_the_results": {"notes": ["The bands have a gap of 2.52 eV, against a gap of 2.65 eV without spin–orbit coupling.", "The sums count the calculated bands' states within 1.2 eV of the band edges, with BoltzTraP2's limit on the Fermi function's argument (fd._FD_XMAX) set to 60. For the second set, our script finds the mean squared velocity at each energy in bins of 0.005 meV, on up to eight randomly shifted k-meshes.", "BoltzTraP2 interpolated the bands from 548 k-points that symmetry leaves distinct, and misses further points near the edges by about 1 meV. The crystal's lattice planes lie up to 15.5 Å apart, so each k-point near a band edge was put on a line of 16 across the zone, at right angles to those planes. As a check, the sums were repeated with lines of half as many, and with a Fourier series that is smoother from one line to the next, each time with other random shifts. That changes the given tables of Seebeck coefficients and conductivities by 4% or less, with a coefficient's size taken as at least 86 μV/K and at most 500."]}, "run_times": {"this_property": ["r²SCAN single point, 2 runs (10 atoms): 8 s (49 k-points) and 16 s (144 k-points) on 4 vCPUs (AMD EPYC).", "r²SCAN single point with band energies, 2 runs (10 atoms, 49 k-points): 11 s (bands at 10 k-points) and 12 s (bands at 33 k-points) on 4 vCPUs (AMD EPYC).", "r²SCAN+SOC single point with band energies, 4 runs (10 atoms, 49 k-points): from 13 s (bands at 22 k-points) to 29 s (bands at 90 k-points) on 16 vCPUs (AMD EPYC), summing to 84 s.", "r²SCAN+SOC single point with band energies, 2 runs (10 atoms, 49 k-points): 3.2 min (bands at 188 k-points) and 5.1 min (bands at 189 k-points) on 16 vCPUs (Intel Xeon).", "BoltzTraP2, band interpolation and Boltzmann transport, 3 runs (10 atoms, 17 bands): from 29 s to 33 s (both of those: 548 irreducible k-points) on 4 vCPUs (AMD EPYC), summing to 93 s.", "Together these used 2.7 vCPU-hours."]}}